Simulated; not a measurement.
{"step": "cyclo[CH(O)CH2CH2CHCHCH2CH2CH]* → cyclo[CCH2CH2CHCH(O)CH2CH2CH]* + H*", "face": "Ir(211)", "about": "Part of a network of reactions for the thermal atomic layer deposition of Ir on itself. The slab was cut from the crystal at rev-vdW-DF2's lattice (a = 3.859 Å), and is 8.5 Å thick, with its lowest 50% of atoms held. It has (111) terraces three atoms wide, between (100) steps. In rev-vdW-DF2's tests of this slab with Cl, CO and an adatom, a finer k-mesh than the energies' moved an energy of adsorption by up to 0.008 eV (0.4%), a wider cell (where the site was the same) by 0.009 eV (0.5%), and more held layers by 0.02 eV (1.2%), where the percentages are of those energies' mean size.", "method": "Plane-wave PAW DFT in our DFT code. rev-vdW-DF2 made the structures and vibrations, from starts that learned potentials proposed, and r²SCAN+rVV10, optB88-vdW and RPBE are single points on those structures. optB88-vdW is close kin to rev-vdW-DF2, so their agreement shows little, and RPBE has no dispersion, so it binds large fragments too weakly. A star marks what is adsorbed. Each fragment is alone in its cell on a clean face, where a film that grows is crowded and rough. Energies are electronic, with no zero-point energy unless they say so. The slab is Ir72, with its lowest 36 atoms held, in a cell of 1.09 nm² by 25 Å, with a dipole correction. Its k-mesh is 2×2 shifted for structures and 3×3 shifted for energies, which are extrapolated from a Gaussian smearing of 0.2 eV. Each energy had a search for lower electronic states. rev-vdW-DF2's also tested for a magnet, and the other methods have spin only where it found one. Wavenumbers are with the slab held still, so by the reduced mass the stretch of a bond to one of its atoms is too low, by up to about half where that atom is much the lighter. Reactants and products are each at their lowest found, and apart, from runs that aren't among those timed here. Atoms count as bonded within 1.22 times the sum of their covalent radii plus 0.1 Å, and hollows of different stacking aren't told apart.", "search": "The learned potential PET-MAD began 18 scans and 40 guesses with the bonds half made, and refined the lowest, which it also tried at 24 other places. Another learned potential climbed from 32 copies of the lowest tops. DFT tried 1 of the lowest paths, and a lower one may exist. Moves between sites and conformers are taken to be faster than the step. One calculator jumped between all these structures, which is the likely cause of any warning on its trajectory's energy.", "known_errors": ["Against 15 barriers of small molecules on Ru, Rh, Ir and NiAl, derived from measurements (three are those of functionals that match molecular beams, one of them RPBE), the mean absolute error was 0.41 eV (46% of the mean size) in rev-vdW-DF2, 0.50 (55%) in r²SCAN+rVV10, 0.35 (39%) in optB88-vdW and 0.16 (18%) in RPBE. On average rev-vdW-DF2 put the 7 from the gas 0.56 eV (77%) too low, the 5 splittings on the surface 0.29 eV (31%) too low and the 3 recombinations 0.28 eV (22%) too high. In rev-vdW-DF2, 29 differences between them of over 0.2 eV (0.87 on average) were 58% off, and 86% had the right sign. So rev-vdW-DF2 missed our pass mark (0.2 eV and 25%, with differences under 50% off and 85% right in sign). RPBE met it. Trends between faces are barely tested. No measured case had a halogen, a precursor or a large ligand, or was on Mo or a silicide.", "A random 162 steps were searched again on PET-MAD alone, about three times as hard and from another seed. In rev-vdW-DF2 its top was over 0.1 eV lower (about 14% of a typical barrier) in 24, and that much higher in 11. Only 10 of the lower ones were converged saddles that lead to the products, and those were at most 0.5 eV lower.", "As a test of the program alone, VASP made r²SCAN+rVV10 single points on the same structures for 1099 steps of smaller fragments without spin. Its barriers differed from our DFT code's by a mean 0.004 eV (0.6% of their mean size), and by at most 0.03."], "outcome": "The top is a saddle that was converged on DFT's forces, with a negative curvature along its mode. DFT relaxations from its two sides gave the structures before and after it. Those could stop at 0.05 eV/Å, so either may be a shelf and no true minimum.", "top_above_the_reactants_eV": {"rev-vdW-DF2": 0.1, "r²SCAN+rVV10": -0.01, "optB88-vdW": 0.17, "RPBE": 0.12, "range": "0.18 eV, of values near zero (0.18 eV without RPBE)"}, "reaction_energy_eV": {"rev-vdW-DF2": -0.65, "r²SCAN+rVV10": -0.81, "optB88-vdW": -0.59, "RPBE": -0.64, "range": "0.22 eV, 33% of their mean size (0.22 eV without RPBE)", "signs": "agree"}, "rates": {"about": "By transition-state theory, at kT/h over the highest in free energy of the top and the two sides, with no tunnelling, diffusion or count of equivalent paths. Where two fragments meet, a constant is per site, and is to be multiplied by both coverages. The adsorbate's atoms vibrate harmonically on a rigid slab, with imaginary modes and those under 50 cm⁻¹ raised to that, which understates the entropy of what is loosely bound.", "°C": [200, 300, 400], "forward": {"rev-vdW-DF2_zero_point_change_to_the_top_eV": -0.11, "rev-vdW-DF2_prefactor_over_the_top_at_300_°C_per_s": "7.7e+12", "log10_rate_constant_per_s": {"rev-vdW-DF2": [12.9, 13.0, 13.0], "r²SCAN+rVV10": [13.0, 13.1, 13.1], "optB88-vdW": [12.1, 12.3, 12.5], "RPBE": [12.7, 12.8, 12.8], "range": [0.9, 0.8, 0.6], "range_without_RPBE": [0.9, 0.8, 0.6]}}, "backward": {"rev-vdW-DF2_zero_point_change_to_the_top_eV": 0.0, "rev-vdW-DF2_prefactor_over_the_top_at_300_°C_per_s": "7.3e+12", "log10_rate_constant_per_s": {"rev-vdW-DF2": [4.8, 6.2, 7.2], "r²SCAN+rVV10": [3.2, 4.9, 6.2], "optB88-vdW": [4.7, 6.1, 7.2], "RPBE": [4.7, 6.2, 7.2], "range": [1.6, 1.3, 1.0], "range_without_RPBE": [1.6, 1.3, 1.0]}}}, "in_rev-vdW-DF2": {"apart": {"cyclo[CH(O)CH2CH2CHCHCH2CH2CH]*": "O to 1 Ir; C to 1 Ir (×3)", "H*": "H to 2 Ir", "cyclo[CCH2CH2CHCH(O)CH2CH2CH]*": "O to 1 Ir; C to 1 Ir (×2); C to 2 Ir"}, "along_the_path": {"before": {"eV_against_the_top_on_the_structures_mesh": -0.09, "parting_C12–H13_Å": 1.19, "bonded": "O to 1 Ir; C to 1 Ir (×2); C to 2 Ir; H to 1 Ir"}, "top": {"eV_against_the_top_on_the_structures_mesh": 0.0, "parting_C12–H13_Å": 1.49, "bonded": "O to 1 Ir; C to 1 Ir (×2); C to 2 Ir; H to 1 Ir"}, "after": {"eV_against_the_top_on_the_structures_mesh": -0.7, "parting_C12–H13_Å": 2.71, "bonded": "O to 1 Ir; C to 1 Ir (×2); C to 2 Ir; H to 2 Ir"}}, "at_the_top": {"bonds_to_the_slab_Å": {"O1–Ir(s)": [1.93], "C4–Ir(s)": [2.18], "C12–Ir(s)": [2.1, 2.22], "H13–Ir(s)": [1.67], "C14–Ir(s)": [2.2]}, "own_bonds_Å": {"O1–C2": 1.43, "C2–C4": 1.52, "C4–C6": 1.52, "C6–C9": 1.54, "C9–C12": 1.52, "C12–C14": 1.44, "C14–C16": 1.51, "C2–C19": 1.53, "C16–C19": 1.53}, "bader_charge_e": -0.52, "bader_charges_e": {"O1": -0.91, "C2": 0.49, "C4": -0.12, "C6": 0.04, "C9": 0.05, "C12": -0.2, "C14": -0.08, "C16": 0.05, "C19": 0.05}, "work_function_eV": {"clean": 5.53, "with_it": 4.48}, "d_band_centre_of_the_bonded_atoms_when_clean_eV": -1.9, "largest_move_of_a_slab_atom_Å": 0.23, "wavenumbers_cm-1": "703i 69 98 131 172 205 228 269 294 310 347 359 437 478 542 557 595 627 650 700 759 799 820 847 880 907 925 958 973 1021 1032 1051 1083 1107 1148 1178 1189 1207 1247 1255 1262 1283 1298 1314 1325 1333 1378 1402 1415 1425 1450 1890 2817 2881 2883 2887 2894 2914 2936 2949 2956 2984 2989", "structure_Å": "O1 0.00 0.00 1.98; C2 -0.44 1.19 2.63; H3 0.45 1.58 3.18; C4 -0.84 2.27 1.64; H5 0.06 2.49 1.05; C6 -1.32 3.57 2.28; H7 -0.69 3.83 3.15; H8 -1.19 4.38 1.54; C9 -2.81 3.53 2.67; H10 -2.95 3.24 3.73; H11 -3.25 4.53 2.55; C12 -3.53 2.54 1.78; H13 -4.95 2.98 1.70; C14 -3.49 1.12 2.00; H15 -4.38 0.58 1.66; C16 -2.83 0.36 3.13; H17 -3.56 0.30 3.97; H18 -2.71 -0.68 2.77; C19 -1.49 0.84 3.69; H20 -1.62 1.73 4.33; H21 -1.07 0.06 4.34; Ir(s) -0.29 -0.24 0.08; Ir(s) -2.32 1.57 0.20; Ir(s) -4.56 3.27 0.10"}}, "run_times": ["a search for a fragment's poses with the learned potential PET-MAD (93 atoms): 724 s on 16 vCPUs (AMD EPYC).", "a search for a step's saddles with the learned potential PET-MAD (93 atoms): 771 s on 16 vCPUs (AMD EPYC).", "rev-vdW-DF2 search for a saddle and its ends in our DFT code, with the learned potential PET-MAD choosing the steps (93 atoms): 1,268 s on 16 vCPUs (Intel Xeon).", "rev-vdW-DF2 relaxation of a slab in our DFT code (72 atoms): 37 s on 16 vCPUs (AMD EPYC).", "rev-vdW-DF2 single point on a slab in our DFT code, with a search for lower electronic states, 3 runs (72 to 93 atoms): 23 to 560 s each on 16 vCPUs (AMD EPYC, Intel Xeon).", "r²SCAN+rVV10 single point on a slab in our DFT code, with a search for lower electronic states, 2 runs (72 to 93 atoms): 120 to 361 s each on 16 vCPUs (AMD EPYC).", "optB88-vdW single point on a slab in our DFT code, with a search for lower electronic states, 2 runs (72 to 93 atoms): 48 to 113 s each on 16 vCPUs (AMD EPYC, Intel Xeon).", "RPBE single point on a slab in our DFT code, with a search for lower electronic states, 2 runs (72 to 93 atoms): 37 to 52 s each on 16 vCPUs (AMD EPYC).", "searches for saddles and their ends with a learned potential, and not DFT (93 atoms): 26 s on one shared H100.", "rev-vdW-DF2 force constants of an adsorbate by finite differences in our DFT code, 4 runs (93 atoms): 547 to 1,764 s each on 16 vCPUs (AMD EPYC, Intel Xeon)."]}